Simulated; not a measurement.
{"formula": "Hf3Ni2Si3", "space_group": "Cmcm", "property": "Bader charges", "method": {"name": "r²SCAN, with Bader's analysis of the density", "program": "our DFT code", "known_error": "In our tests on over 100 crystals, our DFT code's and VASP's mean charges of an element differed by 0.01 e in the median, and by about 0.3 e at most, in perchlorates, where our DFT code's match a calculation with all the electrons."}, "notes": ["Sites are numbered by element in the order of the structure's list, and are given only where an element's atoms differ by 0.05 e or more.", "A Bader charge is not an oxidation state: in a salt it's usually smaller, and in an alloy it also counts how the atoms share the space.", "Our own script averages the atoms' charges, and gives any maximum of the density on a bond between two like atoms of a non-metal or metalloid to those atoms.", "Electrons between the atoms, as in an electride, count as an atom's unless the density has a maximum there.", "The values leave out spin–orbit coupling."], "values": {"mean_charges_e": {"Hf": 1.47, "Ni": -0.83, "Si": -0.91}, "charges_of_unlike_sites_e": {"Hf1": 1.42, "Hf2": 1.49, "Si1": -1.41, "Si2": -0.67}, "mean_basin_volumes_Å3": {"Hf": 14.2, "Ni": 13.8, "Si": 16.8}}, "structure": {"cell": {"a": 3.825, "b": 9.801, "c": 12.854}, "sites": [["Hf", "4c", 0, 0.1336, 0.25], ["Hf", "8f", 0, 0.4264, 0.1177], ["Ni", "8f", 0, 0.2814, 0.5881], ["Si", "4c", 0, 0.8385, 0.25], ["Si", "8f", 0, 0.1118, 0.0407]], "relaxed_in": "r²SCAN", "starting_structure": "a measured one from the Crystallography Open Database"}, "ground_state": {"method": "r²SCAN", "program": "our DFT code", "energy_above_hull_meV_per_atom": 0, "magnetic_order": "none"}, "run_times": {"this_property": ["Our DFT code, r²SCAN single point with Bader charges (16 atoms, 450 k-points): 52 s on 16 vCPUs (Intel Xeon)."]}}